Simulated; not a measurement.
{"molecule": "Mo(OMe)4", "what": "How tetramethoxomolybdenum ionises, takes up an electron and breaks into ions, in the gas", "formula": "C4H12MoO4", "ligands": {"OMe": "methoxo"}, "about": "Each species is calculated as one molecule in vacuum, in its lowest form found. Molecules are chosen to fill series, and some have never been made.", "series": ["The ions of M(OMe)4, in the gas", "The ions of MoX4, in the gas", "The ions of MoCl₄₋ₙ(OMe)ₙ, in the gas", "The ions of Mo(OMe)ₙ, in the gas", "Ions by the loss of OMe from M(OMe)4, in the gas", "Ions by the loss of X from MoX4, in the gas", "Ions by the loss of OMe from Mo(OMe)ₙ, in the gas"], "method": {"program": "PySCF 2.15.1, with density fitting. Our own code converges most of its orbitals, by direct minimisation, moves the atoms, and does some of its sums in a faster order.", "structures": "Relaxed in ωB97X-D3(BJ) and def2-TZVP (def2-SVP on C and H past 12 atoms), with core potentials beyond Kr, and with diffuse s and p functions for an anion. Differences of its forces gave the harmonic vibrations. Hirshfeld's charges and spins rest on spherical, spin-restricted Hartree–Fock atoms in their ground configurations, with fractional fillings.", "search": "A neutral's shapes, conformers and spins were searched with the learned potential OrbMol-v2, and then with DFT. Each ion was relaxed in its likely spins, first in def2-SVP, from the neutral's structure, from forms that the potential proposed and, with up to 8 atoms, from stretched and bent ones. It's the lowest form that any start reached, even if its bonds changed. Other isomers weren't searched for, and may lie lower.", "energies": "Differences of single points on those structures, with all electrons and scalar relativity (X2C), in x2c-TZVPPall with diffuse s, p and d functions (on H, x2c-TZVPall with a diffuse s). Each electronic state is the lowest found in ωB97X-D3(BJ), and the other methods start from it. Open shells are unrestricted, and so is a singlet where that was found to lower it. The main method is ωB97M-V, whose VV10 term is added after convergence, and B2GP-PLYP is a double hybrid. Each species has the spin that is lowest in ωB97M-V, unless all three other functionals put another lower. PBE0, and r²SCAN more so, tend to spread a hole or an extra electron too widely, which makes such ions too stable. An anion counts only if it holds its electron, in ωB97M-V and at its own structure, since the energy of one that doesn't depends on the basis.", "shared_terms": "Every method's value includes the same spin–orbit shift, from two-component X2C with Boettger's screening, in a split-valence basis, with 30% exact and 70% non-collinear Slater exchange, whose spin part is scaled where a transition metal's spin would otherwise change. In tests that scaling itself lowered a state by up to 0.14 eV (2% of an ionisation energy), and which states had it isn't recorded. The shift can also miss much of a degenerate level's lowering, which matters most in small radicals of heavy metals. Adiabatic values and thresholds are for 0 K, with the same unscaled zero-point energies. Vertical ones have none. An affinity is positive where the anion lies below the neutral.", "neutrals_whose_search_was_refined_in_PBE0-D3(BJ)_in_dft": ["Mo(OMe)4", "Mo(OMe)3", "OCH3"]}, "checks_against_measurements": ["On 24 measured vertical ionisation energies of transition metals' compounds (d⁰ and d¹⁰ halides and oxides, metallocenes and two carbonyls), ωB97M-V is off by a mean of 0.22 eV (2.3%), which passes the limit of 5% that was set beforehand, as do its trends. It had no case like this one, so this counts as unchecked.", "On 23 measured adiabatic ionisation energies of transition metals' compounds (small oxides, carbonyls, Cp compounds and three monofluorides), ωB97M-V is off by a mean of 0.22 eV (2.9%), which passes the limit of 5% that was set beforehand, as do its trends. It had no case like this one, so this counts as unchecked.", "On 36 measured adiabatic electron affinities of transition metals' compounds (mostly oxides and carbonyls, with only two halides), ωB97M-V is off by a mean of 0.20 eV (9.8%), which passes the limit of 12% that was set beforehand, as do its trends. It had no case like this one, so this counts as unchecked.", "On 14 measured vertical detachment energies (two thirds of them of metal halides' closed-shell anions), ωB97M-V is off by a mean of 0.13 eV (2.7%), but that is too few to judge. It gave no value for 1 more. Its mean signed error is -2.0%, and its largest is 0.22 eV. Its differences between related molecules are 17% off, and 5 of the 5 that are clearly not zero have the right sign. The other methods' mean errors are PBE0-D3(BJ) 11.1% on 14, r²SCAN-D4 15.0% on 14, B2GP-PLYP-D3(BJ) 5.4% on 14, CCSD(T) 1.2% on 14.", "On 16 measured thresholds of dissociative ionisation (of halomethanes, three hydrides and three carbonyls), ωB97M-V is off by a mean of 0.25 eV (2.1%), which passes the limit of 3% that was set beforehand, as do its trends. It had no case like this one, so this counts as unchecked.", "Vertical affinities and the other thresholds have no check of their own."], "check_of_the_search": "120 of these molecules, of up to 25 atoms, were drawn at random and calculated again from other starts, with twice the search. Of 63 main-group ones, 59 kept their ionisation energies and adiabatic affinity within 0.05 eV (about 0.5% of an ionisation energy), and in 1 a value changed by over 0.2 eV or only one search found the ion. Of 57 with a transition metal, 54 kept their ionisation energies and adiabatic affinity within 0.05 eV (about 0.5% of an ionisation energy), and in none a value changed by over 0.2 eV or only one search found the ion.", "check_in_a_second_code": "Psi4 1.11 repeated ωB97M-V's single points for 56 small molecules drawn at random, from its own first guess and with no search for the electronic state. Of 99 adiabatic ionisation energies and affinities, 88 agree within 0.02 eV (about 0.2% of an ionisation energy, or 1% of an affinity), and 9 differ by over 0.1 eV. In 8 of those Psi4's total energies are the higher, as they would be if it stopped in a higher state. The median difference is 0.3 meV. ", "doubts": ["Some of these results are doubtful; see the notes after them."], "ionisation": {"vertical_ionisation_energy": {"eV": {"ωB97M-V": 6.77, "PBE0-D3(BJ)": 6.4, "r²SCAN-D4": 6.11, "B2GP-PLYP-D3(BJ)": 6.31}, "agreement": "They agree on its sign, and span 0.66 eV (10% of ωB97M-V's).", "of_which_eV": {"spin–orbit": 0.0}}, "adiabatic_ionisation_energy": {"eV": {"ωB97M-V": 6.22, "PBE0-D3(BJ)": 5.95, "r²SCAN-D4": 5.83, "B2GP-PLYP-D3(BJ)": 5.89}, "agreement": "They agree on its sign, and span 0.39 eV (6% of ωB97M-V's).", "of_which_eV": {"zero-point": 0.01, "spin–orbit": 0.0}}, "the_ion's_relaxation_from_the_neutral's_structure_in_ωB97M-V_eV": -0.56, "the_orbital_that_is_emptied_in_ωB97M-V": {"percent_on": {"Mo 4d": 75, "Mo 5s": 14, "O 2p": 7}, "rms_radius_Å": 1.4, "without_that_electron_it_is_a": "doublet"}}, "attachment": {"adiabatic_electron_affinity": {"eV": {"ωB97M-V": 0.88, "PBE0-D3(BJ)": 0.9, "r²SCAN-D4": 0.78, "B2GP-PLYP-D3(BJ)": 0.67}, "agreement": "They agree on its sign, and span 0.23 eV (26% of ωB97M-V's).", "of_which_eV": {"zero-point": 0.13, "spin–orbit": 0.0}}, "anion's_vertical_detachment_energy": {"eV": {"ωB97M-V": 2.34, "PBE0-D3(BJ)": 2.15, "r²SCAN-D4": 1.84, "B2GP-PLYP-D3(BJ)": 2.02}, "agreement": "They agree on its sign, and span 0.50 eV (21% of ωB97M-V's).", "of_which_eV": {"spin–orbit": 0.0}}, "the_extra_electron's_orbital_in_the_relaxed_anion_in_ωB97M-V": {"percent_on": {"Mo 4d": 68, "O 2p": 25}, "rms_radius_Å": 1.6, "without_that_electron_it_is_a": "triplet"}, "notes": ["At the neutral's structure, Mo(OMe)4⁻ isn't bound in these calculations, so no vertical affinity is given."]}, "breaking": {"a_threshold_is": "The least energy that an electron has to bring, for two parts at rest in their lowest forms. An ion can appear later than that, since no barrier or rate of breaking is calculated, and attachment happens only at the molecule's resonances, which aren't calculated either. A negative threshold means that the step gives out energy. To break a bond into neutrals or an ion pair, an electron usually has to excite the molecule first, which can take several eV more than the energy given. Only the breaks that are listed were calculated, and another, such as one within a ligand or the loss of H2 or HX, may need less.", "breaks": [{"parts": [{"species": "Mo(OMe)3", "name": "trimethoxomolybdenum", "spins": {"Mo(OMe)3": "quartet", "Mo(OMe)3⁺": "singlet", "Mo(OMe)3⁻": "triplet"}, "in_ωB97M-V_eV": {"adiabatic ionisation energy": 6.42, "adiabatic electron affinity": 0.43}}, {"species": "OCH3", "name": "methoxy radical", "spins": {"OCH3": "doublet", "OCH3⁺": "singlet", "OCH3⁻": "singlet"}, "in_ωB97M-V_eV": {"adiabatic ionisation energy, to OCH3⁺ (rearranged)": 7.17, "adiabatic electron affinity": 1.46}, "notes": ["OCH3⁺ has 1 stretched or broken C–H bond (1.89 Å) and 1 new O–H contact at a bonding distance (0.98 Å).", "In the search's def2-SVP, the lowest form with the neutral's bonds is a triplet 3.5 eV higher, which may not be a minimum."]}], "thresholds": [{"bond dissociation energy at 0 K": "Mo(OMe)4 → Mo(OMe)3 + OCH3", "eV": {"ωB97M-V": 3.14, "PBE0-D3(BJ)": 2.92, "r²SCAN-D4": 3.11, "B2GP-PLYP-D3(BJ)": 3.32}, "agreement": "They agree on its sign, and span 0.40 eV (13% of ωB97M-V's).", "of_which_eV": {"zero-point": -0.19, "spin–orbit": 0.01}}, {"dissociative ionisation": "e⁻ + Mo(OMe)4 → Mo(OMe)3⁺ + OCH3 + 2 e⁻", "eV": {"ωB97M-V": 9.56, "PBE0-D3(BJ)": 9.52, "r²SCAN-D4": 9.59, "B2GP-PLYP-D3(BJ)": 9.5}, "agreement": "They agree on its sign, and span 0.09 eV (1% of ωB97M-V's).", "of_which_eV": {"zero-point": -0.14, "spin–orbit": -0.01}, "dissociation_energy_of_Mo(OMe)4⁺_into_these_in_ωB97M-V_eV": 3.34}, {"dissociative ionisation": "e⁻ + Mo(OMe)4 → Mo(OMe)3 + OCH3⁺ (rearranged) + 2 e⁻", "eV": {"ωB97M-V": 10.32, "PBE0-D3(BJ)": 10.29, "r²SCAN-D4": 10.55, "B2GP-PLYP-D3(BJ)": 10.49}, "agreement": "They agree on its sign, and span 0.26 eV (3% of ωB97M-V's).", "of_which_eV": {"zero-point": -0.08, "spin–orbit": 0.01}, "dissociation_energy_of_Mo(OMe)4⁺_into_these_in_ωB97M-V_eV": 4.1}, {"dissociative attachment": "e⁻ + Mo(OMe)4 → Mo(OMe)3⁻ + OCH3", "eV": {"ωB97M-V": 2.72, "PBE0-D3(BJ)": 2.64, "r²SCAN-D4": 2.79, "B2GP-PLYP-D3(BJ)": 2.93}, "agreement": "They agree on its sign, and span 0.29 eV (11% of ωB97M-V's).", "of_which_eV": {"zero-point": -0.25, "spin–orbit": 0.0}, "dissociation_energy_of_Mo(OMe)4⁻_into_these_in_ωB97M-V_eV": 3.6}, {"dissociative attachment": "e⁻ + Mo(OMe)4 → Mo(OMe)3 + OCH3⁻", "eV": {"ωB97M-V": 1.68, "PBE0-D3(BJ)": 1.55, "r²SCAN-D4": 1.73, "B2GP-PLYP-D3(BJ)": 1.82}, "agreement": "They agree on its sign, and span 0.27 eV (16% of ωB97M-V's).", "of_which_eV": {"zero-point": -0.22, "spin–orbit": 0.01}, "dissociation_energy_of_Mo(OMe)4⁻_into_these_in_ωB97M-V_eV": 2.56}, {"ion pair": "e⁻ + Mo(OMe)4 → Mo(OMe)3⁺ + OCH3⁻ + e⁻", "eV": {"ωB97M-V": 8.1, "PBE0-D3(BJ)": 8.14, "r²SCAN-D4": 8.2, "B2GP-PLYP-D3(BJ)": 8.0}, "agreement": "They agree on its sign, and span 0.20 eV (2% of ωB97M-V's).", "of_which_eV": {"zero-point": -0.17, "spin–orbit": -0.01}}]}], "notes": ["In ωB97M-V the lowest dissociative ionisation here is e⁻ + Mo(OMe)4 → Mo(OMe)3⁺ + OCH3 + 2 e⁻, at 9.56 eV. It's the lowest in the other methods too.", "In ωB97M-V the lowest dissociative attachment here is e⁻ + Mo(OMe)4 → Mo(OMe)3 + OCH3⁻, at 1.68 eV. It's the lowest in the other methods too."]}, "structures": [{"species": "Mo(OMe)4", "spin": "singlet", "spins_relaxed": ["singlet", "triplet"], "electronic_energies_of_other_low_spins_over_this_one_eV": {"triplet": {"ωB97M-V": 0.03, "PBE0-D3(BJ)": -0.09, "r²SCAN-D4": -0.03, "B2GP-PLYP-D3(BJ)": 0.05}}, "in_ωB97X-D3(BJ)": {"parts": [{"part": "Mo", "count": 1, "Hirshfeld_charge_e": 0.72}, {"part": "OMe", "count": 4, "distances_Å": {"Mo–O": 1.86}, "Hirshfeld_charge_e": -0.18}], "angles_degrees": {"O–Mo–O": [95, 97, 142]}, "zero_point_energy_eV": 4.585, "atoms_Å": "Mo 0.000 0.000 0.000; C -1.726 1.270 2.077; O -0.588 1.248 1.247; H -2.648 1.230 1.469; H -1.722 0.412 2.771; H -1.728 2.201 2.667; C 2.904 0.167 -0.657; O 1.824 0.271 0.242; H 2.955 -0.851 -1.083; H 2.800 0.891 -1.482; H 3.844 0.376 -0.121; C -1.696 1.429 -1.997; O -1.386 0.310 -1.200; H -2.625 1.230 -2.557; H -1.845 2.323 -1.365; H -0.887 1.635 -2.718; C 0.524 -2.882 0.571; O 0.151 -1.831 -0.289; H 0.509 -3.832 0.011; H 1.543 -2.716 0.965; H -0.176 -2.962 1.420"}}, {"species": "Mo(OMe)4⁺", "spin": "doublet", "⟨S²⟩_in_ωB97M-V": 0.75, "starts_relaxed": {"by the learned potential": 34, "by DFT": 2}, "in_ωB97X-D3(BJ)": {"parts": [{"part": "Mo", "count": 1, "Hirshfeld_charge_e": 1.03, "Hirshfeld_spin": 0.77}, {"part": "OMe", "count": 2, "distances_Å": {"Mo–O": 1.805}, "Hirshfeld_charge_e": 0.01, "Hirshfeld_spin": 0.04}, {"part": "OMe", "count": 1, "distances_Å": {"Mo–O": 1.827}, "Hirshfeld_charge_e": -0.03, "Hirshfeld_spin": 0.09}, {"part": "OMe", "count": 1, "distances_Å": {"Mo–O": 1.817}, "Hirshfeld_charge_e": -0.02, "Hirshfeld_spin": 0.07}], "angles_degrees": {"O–Mo–O": [103, 109, 111, 114]}, "zero_point_energy_eV": 4.59, "atoms_Å": "Mo 0.000 0.000 0.000; C -1.296 1.585 2.160; O -0.291 1.360 1.151; H -1.517 0.648 2.696; H -2.203 1.974 1.677; H -0.893 2.330 2.859; C 1.251 -1.856 1.901; O 0.215 -1.548 0.947; H 1.868 -2.668 1.490; H 0.770 -2.189 2.831; H 1.881 -0.973 2.103; C 2.013 -0.568 -2.119; O 1.434 0.236 -1.071; H 1.917 -1.639 -1.879; H 1.499 -0.339 -3.063; H 3.074 -0.294 -2.191; C -2.352 -1.482 -1.078; O -1.489 -0.331 -0.987; H -2.344 -1.829 -2.121; H -3.367 -1.167 -0.801; H -1.999 -2.278 -0.406"}}, {"species": "Mo(OMe)4⁻", "spin": "quartet", "⟨S²⟩_in_ωB97M-V": 3.76, "spins_relaxed": ["doublet", "quartet"], "electronic_energies_of_other_low_spins_over_this_one_eV": {"doublet": {"ωB97M-V": 0.07, "PBE0-D3(BJ)": 0.26, "r²SCAN-D4": 0.2, "B2GP-PLYP-D3(BJ)": 0.16}}, "starts_relaxed": {"by the learned potential": 68, "by DFT": 5}, "in_ωB97X-D3(BJ)": {"parts": [{"part": "Mo", "count": 1, "Hirshfeld_charge_e": 0.64, "Hirshfeld_spin": 2.62}, {"part": "OMe", "count": 4, "distances_Å": {"Mo–O": 1.993}, "Hirshfeld_charge_e": -0.41, "Hirshfeld_spin": 0.09}], "angles_degrees": {"O–Mo–O": [90, 180]}, "zero_point_energy_eV": 4.455, "atoms_Å": "Mo 0.000 0.000 0.000; C -2.872 0.549 0.726; O -1.657 -0.009 1.106; H -2.741 1.570 0.311; H -3.394 -0.057 -0.050; H -3.564 0.621 1.593; C 2.873 -0.548 -0.722; O 1.659 0.010 -1.104; H 3.394 0.058 0.054; H 2.742 -1.569 -0.309; H 3.566 -0.618 -1.589; C -0.193 2.416 -1.785; O -0.334 1.899 -0.502; H -1.046 2.144 -2.448; H -0.150 3.527 -1.761; H 0.733 2.051 -2.275; C 0.193 -2.415 1.786; O 0.335 -1.899 0.504; H 0.151 -3.526 1.762; H 1.044 -2.142 2.451; H -0.735 -2.052 2.274"}}], "notes_on_the_results": {"doubts": ["ωB97M-V lies 0.37 eV outside the other functionals' range for the vertical ionisation energy, so the main value is unsure. In smaller compounds of transition metals where it did so, CCSD(T) usually lay towards the others.", "The methods disagree on the spin of Mo(OMe)4: the triplet is lower in PBE0-D3(BJ) and r²SCAN-D4, by up to 0.09 eV. The relaxed Mo(OMe)4 is taken as the singlet in every method.", "The doublet of Mo(OMe)4⁻ lies too close to its quartet to be sure of its spin.", "The methods disagree on the spin of Mo(OMe)3⁺: the triplet is lower in PBE0-D3(BJ) and r²SCAN-D4, by up to 0.05 eV. The relaxed Mo(OMe)3⁺ is taken as the singlet in every method."]}, "run_times": ["ωB97X-D3(BJ) relaxations of a neutral species, with its vibrations, and its single points in four functionals and with spin–orbit coupling, and its ions at that structure, its Hartree–Fock orbitals and its dipole in small fields, in PySCF, 2 runs (16 to 21 atoms): 1,925 to 2,904 s each on 8 vCPUs (AMD EPYC).", "search over the ions' shapes, conformers and spins, with the learned potential OrbMol-v2, 3 runs (5 to 21 atoms): 34 to 270 s each on 4 vCPUs (AMD EPYC).", "ωB97X-D3(BJ) relaxations of a cation, with its vibrations, and its single points in four functionals and with spin–orbit coupling, in PySCF, 2 runs (16 to 21 atoms): 1,638 to 2,869 s each on 8 vCPUs (AMD EPYC).", "ωB97X-D3(BJ) relaxations of an anion, with its vibrations, and its single points in four functionals and with spin–orbit coupling, in PySCF, 2 runs (16 to 21 atoms): 2,289 to 4,637 s each on 8 vCPUs (AMD EPYC).", "ωB97X-D3(BJ) relaxations of a neutral species, with its vibrations, and its single points in four functionals and with spin–orbit coupling, and its ions at that structure, its Hartree–Fock orbitals and its dipole in small fields, in PySCF (5 atoms): 64 s on 4 vCPUs (AMD EPYC).", "ωB97X-D3(BJ) relaxations of a cation, with its vibrations, and its single points in four functionals and with spin–orbit coupling, in PySCF (5 atoms): 71 s on 4 vCPUs (AMD EPYC).", "ωB97X-D3(BJ) relaxations of an anion, with its vibrations, and its single points in four functionals and with spin–orbit coupling, in PySCF (5 atoms): 70 s on 4 vCPUs (AMD EPYC)."]}